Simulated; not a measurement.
{"material": "amorphous SiO₂/largely crystalline HfO₂ with an oxide layer of 50% Ga and 50% In, at 10.9×10¹⁴ cations/cm²", "family": "thinner and thicker dipole layers between amorphous silica and largely crystalline hafnia", "design": {"dopant": "In", "codopant": "Ga", "share": 50, "cations": 12}, "added_cations_1e14_per_cm2": {"Ga": 5.44, "In": 5.44}, "method": "Learned potentials made this structure. NEP89 quenched the two films, and PET-MAD relaxed them, and then, with every mass set to 25 u, melted the middle of the stack at 5000 K, held it at 3200 K for 4.5 ps, cooled it to 1400 K in 9 ps and then to 100 K, and relaxed it. r²SCAN at 500 eV (PAW, Γ point, dipole correction) then relaxed it for up to 12 steps, towards 0.12 eV/Å. Atoms tagged 0 stayed where the potentials put them, and those tagged 2 moved as one body. The undoped stacks' and crystalline oxides' values were calculated beforehand in the DFT code, with the same PAW files. A threshold shift is the vacuum step of a blank, which is the same stack with a layer of HfO₂, less this stack's. The blank's layer has as many cations as this one. What HSE06 adds to the blank is taken from a blank with eight. No cell was tested for whether bonds still join the silica to the hafnia.", "check_against_measurements": "At this dose the method failed its check. With La, Al and Y, mean shifts from the blank were 0.37 V off, where predicting no shift gives 0.29, though the three came out in the measured order. From the stack with no layer, which wasn't the check's zero, they were 0.20 V off. The measured values were interpolated or scaled from other doses, and the other elements and quantities are unchecked at this one. No measured shift was compared for Ga. No measured shift was compared for In.", "limits": "There is no silicon channel, gate metal or fixed charge, and the layer was put at the interface by hand. The potentials have no explicit long-range electrostatics. PET-MAD's energies favour large dipoles more than r²SCAN's do, so it probably exaggerates differences between layers. The slab's free faces can set its gap. The melt's height is fixed by an assumed volume for each oxide, which the added thickness mostly repeats.", "note": "This is one small glass. Its step scatters from glass to glass by 0.6 to 1.2 V, depending on the layer, so only the mean of many is a prediction. A state's shares are as the DFT code divides it among the atoms, and another division would give other shares.", "zero_of_the_shifts": "The blank only adds HfO₂ to HfO₂, which should shift nothing, yet its vacuum step lies 0.41 ± 0.05 V from that of the stack with no layer, for an unknown cause. So the zero of these shifts is unsure by about that much, and those from the blank were mostly more negative than the measured ones. This layer's mean shift is negative from the blank and positive from the stack with no layer, so the calculation doesn't show which way it moves a threshold.", "threshold_shift_of_all_cells_V": {"mean": -0.045, "standard_error": 0.074, "cells": 126, "mean_from_the_stack_with_no_layer": 0.359}, "r2SCAN": {"vacuum_step_hafnia_less_silica_eV": -1.7, "slab_gap_eV": 2.719, "highest_filled_state_shares": {"Si": 0.0, "O": 0.95, "Hf": 0.04, "In": 0.01, "Ga": 0.0}, "lowest_empty_state_shares": {"Si": 0.03, "O": 0.56, "Hf": 0.04, "In": 0.2, "Ga": 0.17}, "threshold_shift_V": 0.654, "largest_force_left_eV_per_angstrom": 0.095, "dopants": {"Ga": {"effective_coordination_number": 3.86, "oxygen_bond_angstrom": 1.862, "share_of_its_oxygens_on_Si": 0.39, "share_of_its_oxygens_on_Hf": 0.33}, "In": {"effective_coordination_number": 5.15, "oxygen_bond_angstrom": 2.153, "share_of_its_oxygens_on_Si": 0.19, "share_of_its_oxygens_on_Hf": 0.65}}, "Si_O_Si_bridges": 42, "oxygens_on_one_Si": 12, "O_O_bonds": 0}, "structure_from_the_learned_potentials": {"cell_angstrom": [10.5, 10.5, 30.0], "elements": "Si O O Si Si Si Si O O Si Si O Si O O O O O O Si O O Si O O O O Si O Si O Si O O O O O O Si O O O Si O Si O Si Si O Si O Si Si O O Si O O O O O O O Si O Si O O O O O O O O O Hf Hf Hf O O O Hf O Hf O Hf O Hf Hf Hf O O O Hf O O Hf Hf O O Hf Hf O O O Hf O O Hf O O Hf O O O O O Hf Hf O O Hf O O Hf O O Hf Hf O O O O O O O O O O O Hf O O O O In O O O O O O O Ga O O In In O O In Ga Ga O Ga O O In O In O Ga O Ga", "tags": "000110000011010101110110011001011111011101001111100011011110010010101010121212222212222122112112112121211122111211212122112212222111211211211122111111111111111111111111111111", "positions_angstrom": [[0.76, 0.581, 5.992], [4.452, 4.374, 8.158], [8.65, 3.185, 6.882], [2.394, 4.138, 14.725], [9.232, 3.568, 10.509], [4.683, 7.5, 6.692], [5.706, 1.906, 6.085], [0.191, 9.733, 6.699], [2.17, 0.05, 5.34], [8.631, 1.666, 6.292], [8.028, 7.385, 10.869], [4.45, 8.072, 10.528], [9.533, 9.768, 7.842], [9.887, 3.614, 19.054], [4.379, 6.017, 6.079], [9.945, 4.266, 11.834], [1.183, 1.844, 6.918], [1.5, 1.509, 10.434], [7.638, 3.713, 10.738], [7.541, 9.768, 15.058], [5.341, 3.475, 5.82], [5.664, 10.12, 9.427], [6.678, 4.797, 11.462], [3.704, 10.429, 7.595], [3.813, 7.754, 8.048], [8.232, 8.431, 15.814], [9.649, 7.696, 11.025], [9.352, 4.511, 7.485], [2.787, 3.875, 6.182], [10.015, 4.568, 13.442], [4.206, 8.718, 5.701], [5.198, 3.336, 13.896], [10.262, 10.212, 9.215], [6.164, 4.131, 12.853], [9.524, 1.945, 10.533], [5.011, 10.072, 12.007], [7.197, 1.58, 5.542], [7.072, 8.673, 11.147], [4.09, 4.772, 9.725], [5.462, 5.149, 10.478], [8.646, 0.603, 7.535], [3.388, 3.654, 10.706], [1.56, 3.396, 7.129], [2.054, 3.38, 8.674], [3.223, 7.585, 9.589], [2.287, 2.589, 15.28], [0.638, 8.434, 11.342], [2.638, 2.476, 9.888], [1.771, 8.212, 10.114], [7.62, 7.162, 7.84], [9.89, 1.242, 5.299], [4.726, 0.668, 8.625], [5.57, 9.224, 10.796], [4.905, 1.791, 13.651], [8.622, 8.436, 7.837], [0.105, 0.707, 10.463], [7.491, 6.855, 9.412], [3.867, 1.479, 9.661], [3.804, 4.21, 13.923], [9.582, 4.357, 9.081], [0.354, 4.46, 6.85], [0.271, 10.024, 11.58], [4.675, 0.869, 5.365], [4.265, 4.461, 6.534], [7.51, 0.661, 15.956], [3.661, 10.243, 5.97], [3.046, 5.995, 9.751], [8.454, 5.859, 7.256], [9.3, 5.982, 13.926], [5.608, 1.663, 7.702], [4.777, 3.409, 18.586], [6.298, 7.531, 6.953], [8.742, 6.573, 18.886], [6.565, 1.629, 24.699], [5.113, 1.737, 21.108], [5.127, 1.628, 23.173], [6.403, 1.977, 17.053], [10.383, 5.123, 23.169], [6.24, 10.376, 22.886], [9.01, 5.122, 24.637], [3.714, 6.883, 22.693], [10.377, 1.627, 23.17], [4.018, 6.433, 18.468], [5.125, 8.629, 23.178], [3.712, 10.381, 22.69], [7.713, 10.376, 24.271], [8.972, 3.367, 22.685], [1.07, 6.756, 20.492], [7.715, 6.875, 24.271], [7.716, 3.372, 24.269], [7.324, 3.75, 17.558], [9.454, 5.632, 16.492], [3.754, 8.633, 24.651], [3.58, 3.549, 20.484], [5.21, 8.67, 21.13], [8.966, 6.877, 22.686], [9.401, 10.237, 20.067], [5.982, 0.094, 20.384], [1.313, 8.628, 24.698], [2.549, 8.106, 20.569], [2.463, 6.877, 24.275], [4.108, 10.218, 17.648], [6.248, 3.376, 22.877], [10.216, 1.687, 21.022], [6.144, 0.606, 18.43], [0.947, 2.037, 19.318], [0.999, 3.375, 22.878], [6.571, 5.123, 24.698], [0.639, 10.085, 17.451], [6.456, 6.332, 16.42], [2.513, 5.416, 20.758], [2.464, 3.375, 24.272], [9.482, 9.041, 18.156], [4.537, 1.389, 16.548], [0.992, 6.877, 22.885], [4.085, 10.305, 19.548], [0.99, 10.378, 22.884], [8.642, 3.034, 20.582], [2.46, 10.378, 24.275], [9.006, 8.627, 24.641], [3.62, 7.458, 15.239], [7.622, 8.147, 18.118], [3.756, 1.628, 24.647], [3.721, 3.374, 22.689], [4.26, 6.922, 20.451], [6.24, 6.878, 22.887], [1.319, 5.125, 24.698], [10.377, 8.628, 23.171], [5.132, 5.125, 23.174], [10.043, 5.45, 21.053], [6.393, 6.873, 19.497], [7.608, 9.14, 19.876], [8.962, 10.378, 22.684], [9.871, 1.012, 18.376], [10.177, 8.435, 21.032], [6.566, 8.626, 24.701], [2.129, 1.11, 17.769], [0.93, 6.385, 18.507], [1.313, 1.631, 24.699], [5.625, 8.775, 17.335], [8.115, 6.465, 20.78], [0.957, 10.298, 19.645], [3.759, 5.126, 24.643], [9.006, 1.622, 24.644], [4.962, 5.088, 21.051], [2.46, 6.838, 17.087], [5.951, 9.3, 14.705], [7.528, 6.145, 11.816], [1.336, 7.938, 12.732], [2.406, 1.864, 20.754], [2.153, 3.608, 18.914], [0.888, 7.821, 15.609], [7.792, 1.245, 20.402], [9.722, 7.106, 15.34], [1.087, 4.628, 13.915], [0.366, 0.32, 15.588], [5.852, 5.198, 18.304], [7.756, 4.681, 15.634], [2.572, 4.871, 16.184], [2.477, 9.017, 17.396], [2.552, 10.208, 20.924], [5.351, 7.735, 15.807], [4.746, 0.001, 13.686], [6.04, 3.426, 15.322], [2.188, 8.328, 14.298], [2.976, 10.104, 14.312], [9.075, 3.468, 14.315], [3.158, 2.962, 17.217], [7.513, 4.655, 20.62], [9.44, 1.329, 14.166], [0.661, 1.722, 13.203], [1.73, 1.014, 14.459], [8.318, 10.199, 13.729], [9.959, 5.279, 18.238]]}, "structure_after_r2SCAN": {"cell_angstrom": [10.5, 10.5, 30.0], "elements": "Si O O Si Si Si Si O O Si Si O Si O O O O O O Si O O Si O O O O Si O Si O Si O O O O O O Si O O O Si O Si O Si Si O Si O Si Si O O Si O O O O O O O Si O Si O O O O O O O O O Hf Hf Hf O O O Hf O Hf O Hf O Hf Hf Hf O O O Hf O O Hf Hf O O Hf Hf O O O Hf O O Hf O O Hf O O O O O Hf Hf O O Hf O O Hf O O Hf Hf O O O O O O O O O O O Hf O O O O In O O O O O O O Ga O O In In O O In Ga Ga O Ga O O In O In O Ga O Ga", "tags": "000110000011010101110110011001011111011101001111100011011110010010101010121212222212222122112112112121211122111211212122112212222111211211211122111111111111111111111111111111", "positions_angstrom": [[0.76, 0.581, 5.992], [4.452, 4.374, 8.158], [8.65, 3.185, 6.882], [2.274, 4.308, 14.477], [9.156, 3.568, 10.453], [4.683, 7.5, 6.692], [5.706, 1.906, 6.085], [0.191, 9.733, 6.699], [2.17, 0.05, 5.34], [8.631, 1.666, 6.292], [7.967, 7.414, 10.836], [4.376, 8.082, 10.529], [9.533, 9.768, 7.842], [9.753, 3.812, 18.764], [4.379, 6.017, 6.079], [9.829, 4.347, 11.724], [1.183, 1.844, 6.918], [1.475, 1.513, 10.4], [7.551, 3.722, 10.622], [7.38, 9.936, 14.791], [5.341, 3.475, 5.82], [5.662, 10.085, 9.37], [6.627, 4.834, 11.348], [3.704, 10.429, 7.595], [3.813, 7.754, 8.048], [8.064, 8.604, 15.559], [9.579, 7.74, 10.934], [9.352, 4.511, 7.485], [2.787, 3.875, 6.182], [9.884, 4.729, 13.297], [4.206, 8.718, 5.701], [5.036, 3.478, 13.715], [10.238, 10.219, 9.222], [6.114, 4.197, 12.745], [9.464, 1.955, 10.495], [4.926, 10.175, 11.881], [7.197, 1.58, 5.542], [6.988, 8.668, 11.158], [4.032, 4.79, 9.697], [5.396, 5.239, 10.418], [8.646, 0.603, 7.535], [3.379, 3.656, 10.694], [1.56, 3.396, 7.129], [2.054, 3.38, 8.674], [3.174, 7.588, 9.56], [2.165, 2.746, 14.979], [0.576, 8.448, 11.236], [2.631, 2.469, 9.881], [1.71, 8.233, 10.015], [7.62, 7.162, 7.84], [9.89, 1.242, 5.299], [4.726, 0.668, 8.625], [5.507, 9.236, 10.755], [4.713, 1.949, 13.43], [8.622, 8.436, 7.837], [0.068, 0.733, 10.469], [7.432, 6.87, 9.394], [3.86, 1.47, 9.665], [3.682, 4.403, 13.676], [9.582, 4.357, 9.081], [0.354, 4.46, 6.85], [0.256, 10.032, 11.566], [4.675, 0.869, 5.365], [4.265, 4.461, 6.534], [7.356, 0.852, 15.663], [3.661, 10.243, 5.97], [2.97, 5.999, 9.719], [8.454, 5.859, 7.256], [9.181, 6.158, 13.718], [5.608, 1.663, 7.702], [4.664, 3.527, 18.287], [6.298, 7.531, 6.953], [8.59, 6.785, 18.588], [6.397, 1.827, 24.384], [4.96, 1.934, 20.796], [4.959, 1.826, 22.859], [6.251, 2.15, 16.814], [10.214, 5.321, 22.854], [6.071, 10.574, 22.572], [8.842, 5.32, 24.323], [3.545, 7.081, 22.379], [10.209, 1.825, 22.856], [3.879, 6.567, 18.185], [4.956, 8.827, 22.864], [3.543, 10.579, 22.376], [7.544, 10.574, 23.957], [8.803, 3.565, 22.371], [0.919, 6.943, 20.204], [7.547, 7.073, 23.957], [7.548, 3.57, 23.955], [7.205, 3.908, 17.335], [9.292, 5.809, 16.239], [3.586, 8.831, 24.336], [3.433, 3.712, 20.177], [5.037, 8.864, 20.821], [8.797, 7.075, 22.372], [9.236, 10.438, 19.764], [5.83, 0.276, 20.09], [1.145, 8.826, 24.384], [2.4, 8.292, 20.229], [2.294, 7.075, 23.961], [3.951, 10.362, 17.357], [6.08, 3.574, 22.563], [10.048, 1.892, 20.713], [6.031, 0.716, 18.128], [0.796, 2.229, 19.009], [0.831, 3.573, 22.564], [6.403, 5.322, 24.384], [0.487, 10.234, 17.166], [6.308, 6.478, 16.152], [2.349, 5.597, 20.463], [2.296, 3.573, 23.958], [9.285, 9.264, 17.873], [4.406, 1.516, 16.264], [0.823, 7.075, 22.571], [3.94, 10.525, 19.245], [0.821, 10.576, 22.57], [8.481, 3.24, 20.263], [2.292, 10.576, 23.96], [8.838, 8.825, 24.327], [3.477, 7.621, 15.015], [7.443, 8.349, 17.852], [3.587, 1.826, 24.333], [3.552, 3.572, 22.375], [4.101, 7.105, 20.145], [6.072, 7.076, 22.573], [1.15, 5.323, 24.384], [10.208, 8.826, 22.856], [4.963, 5.323, 22.86], [9.88, 5.651, 20.744], [6.233, 7.064, 19.216], [7.457, 9.299, 19.648], [8.794, 10.576, 22.37], [9.737, 1.209, 18.068], [10.013, 8.62, 20.729], [6.398, 8.824, 24.387], [1.976, 1.269, 17.474], [0.773, 6.577, 18.22], [1.145, 1.829, 24.385], [5.458, 8.909, 17.082], [7.952, 6.688, 20.48], [0.788, 10.478, 19.351], [3.591, 5.324, 24.329], [8.837, 1.82, 24.33], [4.804, 5.264, 20.73], [2.321, 6.983, 16.831], [5.788, 9.459, 14.501], [7.487, 6.152, 11.752], [1.264, 7.897, 12.602], [2.237, 2.049, 20.463], [2.031, 3.782, 18.605], [0.708, 8.037, 15.424], [7.636, 1.443, 20.082], [9.56, 7.296, 15.12], [0.957, 4.818, 13.718], [0.197, 0.502, 15.331], [5.722, 5.345, 18.065], [7.586, 4.849, 15.402], [2.449, 5.021, 15.939], [2.331, 9.168, 17.149], [2.398, 10.393, 20.602], [5.218, 7.877, 15.546], [4.572, 0.165, 13.519], [5.829, 3.587, 15.164], [2.042, 8.48, 14.123], [2.792, 10.261, 14.084], [8.947, 3.638, 14.178], [3.036, 3.098, 16.924], [7.363, 4.866, 20.319], [9.249, 1.495, 13.964], [0.455, 1.866, 12.948], [1.554, 1.179, 14.189], [8.158, 10.353, 13.461], [9.801, 5.476, 17.969]]}, "run_times": ["melt and quench of 2 cells with the learned potential PET-MAD, 64 runs (174 atoms): 2,272 to 5,808 s each on 4 vCPUs (AMD EPYC, Intel Xeon).", "r²SCAN relaxation, 127 runs (174 atoms): 98 to 1,355 s each on 16 vCPUs (AMD EPYC, Intel Xeon).", "HSE06 single point, 4 runs (174 atoms): 565 to 763 s each on 16 vCPUs (AMD EPYC)."]}